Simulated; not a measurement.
{"formula": "KNaHgTe2", "space_group": "I-4m2", "property": "electric field gradients and quadrupole couplings", "method": {"name": "r²SCAN+rVV10", "program": "dft", "known_error": "These runs use's own PAW data, which differ from the ground state's."}, "notes": ["The gradients are for atoms at rest. Vzz is the tensor's principal value of largest size. A coupling is the size of eQVzz/h, for the isotope's tabulated quadrupole moment Q (Stone, IAEA, INDC(NDS)-0833, 2021).", "Spin–orbit coupling is left out, which can move the gradients at and beside Hg and Te. In our tests it moved some heavy elements' by next to nothing, and Bi's in Bi₂Se₃ by over half.", "We haven't compared a gradient at Hg with measurement, so the known error doesn't cover it.", "The remaining notes are on the crystal's structure and ground state.", "The ground state's two gaps alone don't show whether spin–orbit coupling has inverted the bands.", "Without spin–orbit coupling, a narrow gap in r²SCAN+rVV10 of a compound of Sb, Te, Hg or Tl can be too wide as well as too narrow.", "With spin–orbit coupling a gap in r²SCAN+rVV10 is usually too narrow, unless the bands are inverted, so it needn't be nearer the real one than the gap without."], "caution": "The crystal's structure or ground state is in some doubt; see the notes after the results.", "structure": {"cell": {"a": 4.639, "c": 15.137}, "sites": [["K", "2a", 0, 0, 0], ["Na", "2c", 0, 0.5, 0.25], ["Hg", "2d", 0, 0.5, 0.75], ["Te", "4e", 0, 0, 0.3712]], "relaxed_in": "r²SCAN+rVV10", "starting_structure": "a calculated one from the Alexandria database"}, "values": {"sites": {"K": {"Vzz_1e21_V_per_m2": 0.27, "asymmetry": 0.0, "isotope": "39K", "quadrupole_coupling_size_MHz": 0.396, "highest_NQR_line_MHz": 0.198}, "Na": {"Vzz_1e21_V_per_m2": -0.31, "asymmetry": 0.0, "isotope": "23Na", "quadrupole_coupling_size_MHz": 0.79, "highest_NQR_line_MHz": 0.395}, "Hg": {"Vzz_1e21_V_per_m2": -0.36, "asymmetry": 0.0, "Vzz_axis": "along c", "isotope": "201Hg", "quadrupole_coupling_size_MHz": 3.34, "highest_NQR_line_MHz": 1.67}, "Te": {"Vzz_1e21_V_per_m2": -37.9, "asymmetry": 0.42}}}, "ground_state": {"method": "r²SCAN+rVV10", "program": "dft", "energy_above_hull_meV_per_atom": 21, "magnetic_order": "none"}, "notes_on_the_results": {"notes": ["The remaining notes are on the crystal's structure and ground state.", "The crystal lies 21 meV per atom above another structure of this formula, one from our own calculations in space group Cm."]}, "run_times": {"this_property": ["r²SCAN+rVV10 single point with electric field gradients (5 atoms, 243 k-points): 12 s on 4 vCPUs (Intel Xeon)."]}}